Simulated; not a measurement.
{"formula": "FeCr2TiO6", "space_group": "P1", "property": "relaxed structure and formation energy", "method": {"name": "r²SCAN+U (U = 2.5 eV on Fe, 1 eV on Cr and 1.4 eV on Ti)", "program": "dft", "known_error": "On oxides and halides with a U in our tests, it missed measured formation enthalpies by 0.03 eV per atom and volumes by 1% on average. Its competing phases and elements may have used any of our builds. Put on one zero, their energies agreed within 0.13 meV per atom in nine of ten, but about one magnetic run in fifty ended in another state."}, "notes": ["A learned potential took the relaxation's first steps, and DFT finished it. No distortion of lower symmetry was looked for, except any that an order of spins or orbitals brings, so the crystal may be unstable against one.", "The hull is built from a list of measured and predicted phases of these elements, in the same method. Most of those were relaxed by a learned potential and then loosely by DFT, which in a few left the potential's cell as it was.", "The energies of the metals with a U, and of O₂, F₂ and Cl₂, each have a shift that is fitted to measured formation enthalpies.", "A label such as Cr1 counts that element's sites, in the structure's order.", "The formation energy is relative to Fe's fitted energy, Cr's fitted energy, Ti's fitted energy and O₂'s fitted energy.", "Our list of phases has no other structure of this formula, so none was compared.", "In our tests on oxides, the gap in r²SCAN with a U missed measured ones by 0.5 eV on average, and was about as often too wide as too narrow.", "r²SCAN+U can choose the wrong magnetic order, or give one to a crystal that really has none.", "With a U, an order of the d orbitals can distort a crystal far more than it really does."], "caution": "Some of these results are doubtful; see the notes after them.", "values": {"formation_energy_eV_per_atom": -2.458, "energy_above_hull_meV_per_atom": 48, "band_gap_eV": 1.53, "gap_is_direct": false, "least_direct_gap_eV": 1.55, "density_g_per_cm3": 4.98, "volume_Å3_per_atom": 10.12, "magnetic_order": "ferrimagnetic", "kind_of_order_is_decided_in_this_method": true, "net_moment_μB_per_formula_unit": 2.0, "dimensions_of_bonding": 3, "is_polar": true, "nearest_neighbours_Å": {"Ti–O": 1.89, "Cr–O": 1.95, "Fe–O": 1.99}, "neighbours": {"Fe": "6 O at 1.99 to 2.26 Å [FeO₆ octahedron, uneven bonds, angles 76 to 107°]", "Cr1 and Cr2": "6 O at 1.95 to 2.05 Å [CrO₆ octahedron, angles 80 to 99°]", "Ti": "6 O at 1.89 to 2.08 Å [TiO₆ octahedron, angles 77 to 105°]", "O1, O2, O3, O4 and O6": "2 Cr at 1.95 to 2.05 Å, 1 Ti at 1.89 to 2.06 Å and 1 Fe at 2.04 to 2.26 Å", "O5": "2 Cr at 1.97 and 2.00 Å, 1 Fe at 1.99 Å and 1 Ti at 2.08 Å"}, "shortest_distances_of_other_pairs_Å": {"Cr–Ti": 2.77, "Fe–Cr": 2.85, "Fe–Ti": 3.66, "Cr–Cr": 3.69}, "lowest_mixture_of_other_formulas": [{"formula": "FeCr2O4", "space_group": "I4_1/amd", "share_of_atoms": 0.7, "formation_energy_eV_per_atom": -2.165}, {"formula": "TiO2", "space_group": "I4_1/amd", "share_of_atoms": 0.3, "formation_energy_eV_per_atom": -3.301, "structure_is_from": "the Materials Project"}], "energy_above_that_mixture_meV_per_atom": 48}, "structure": {"cell": {"a": 5.038, "b": 5.055, "c": 5.404, "alpha": 62.57, "beta": 62.73, "gamma": 60.21}, "sites": [["Fe", "1a", 0, 0, 0], ["Cr", "1a", 0.2956, 0.2964, 0.1195], ["Cr", "1a", 0.7942, 0.7945, 0.6225], ["Ti", "1a", 0.4947, 0.4991, 0.5145], ["O", "1a", 0.0928, 0.4162, 0.8236], ["O", "1a", 0.2013, 0.8897, 0.3395], ["O", "1a", 0.417, 0.6742, 0.8289], ["O", "1a", 0.5688, 0.2026, 0.3475], ["O", "1a", 0.678, 0.0886, 0.829], ["O", "1a", 0.8884, 0.5675, 0.3465]], "relaxed_in": "r²SCAN+U (U = 2.5 eV on Fe, 1 eV on Cr and 1.4 eV on Ti)", "before_relaxation": {"source": "a calculated one from the Alexandria database", "space_group": "R3", "cell": {"a": 5.137, "c": 13.878}, "sites": [["Fe", "3a", 0, 0, 0], ["Cr", "3a", 0, 0, 0.2075], ["Cr", "3a", 0, 0, 0.7071], ["Ti", "3a", 0, 0, 0.5044], ["O", "9b", 0.003, 0.3182, 0.1145], ["O", "9b", 0.0511, 0.6853, 0.2754]]}}, "notes_on_the_results": {"notes": ["The crystal's structure is within 0.1 Å of space group R3.", "The crystal's relaxation began in space group R3 with 10 atoms in the primitive cell, and didn't keep that symmetry.", "Through its 6 O, Fe shares a face with 1 Cr, edges with 3 Cr, and corners with 3 Cr and 6 Ti. Through its 6 O, Cr1 shares a face with 1 Ti, edges with 3 Fe, and corners with 6 Cr (Cr–O–Cr 133 to 139°) and 3 Ti. Through its 6 O, Cr2 shares a face with 1 Fe, edges with 3 Ti, and corners with 3 Fe and 6 Cr (Cr–O–Cr 133 to 139°). Through its 6 O, Ti shares a face with 1 Cr, edges with 3 Cr, and corners with 6 Fe and 3 Cr.", "The TiO₂ in the mixture lies 8 meV per atom below its usual form, which is in space group P4_2/mnm (COD 9001681).", "Occupations of the d shells' natural orbitals, out of 1 for each spin, with U = 1 eV on Cr and 2.5 eV on Fe and 1.4 eV on Ti: Fe, majority 1.00, 0.99 × 4 and minority 0.98, 0.13, 0.09, 0.04 × 2; Cr2, majority 0.98 × 2, 0.97, 0.32, 0.31 and minority 0.23 × 2, 0.10 × 2, 0.09; Cr1, majority 0.98 × 3, 0.32, 0.31 and minority 0.23 × 2, 0.10, 0.08 × 2; Ti, 0.30, 0.29, 0.17 × 2, 0.16 in both spins.", "The electrons with a U may settle in several states, and this is the lowest that a search found in this cell. The orbitals with a U have less symmetry than the starting structure, and the atoms were free to follow.", "The band gap is indirect, from the zone-boundary point k = (0.5, 0, 0.5) to a point near k = (0.29, −0.05, 0.43). At their nearest, the two edges' k-points lie 0.28 Å⁻¹ apart. Both edges of the gap belong to the majority spin. The least direct gap within one spin lies at the zone-boundary point k = (0.5, 0, 0.5). Here k is in the reciprocal axes of the conventional cell."]}, "run_times": {"relaxation_and_ground_state": ["The learned potential PET-OMat, first guess at the structure, which DFT may not use (10 atoms): 8 s on 4 vCPUs (AMD EPYC).", "r²SCAN+U single point, 2 runs (10 atoms, 98 k-points, spin-polarised): 27 s to 5.3 min each on 4 vCPUs (AMD EPYC).", "r²SCAN+U search for the lowest filling of the orbitals, 3 runs (10 atoms, 3×3×3 k-mesh, spin-polarised, light settings): 95 s to 3.2 min each on 4 vCPUs (AMD EPYC), summing to 7.7 min.", "r²SCAN+U single point, 19 runs (10 atoms): from 12 s (48 k-points, spin-polarised, light settings) to 82 s (108 k-points, spin-polarised) on 4 vCPUs (AMD EPYC), summing to 10 min.", "r²SCAN+U single point, 28 runs (20 atoms, spin-polarised, light settings): from 17 s to 38 s (both of those: 45 k-points) on 16 vCPUs (AMD EPYC), summing to 12 min.", "r²SCAN+U relaxation, 7 runs (spin-polarised): from 36 s (10 atoms, 108 k-points, 6 steps) to 2.0 min (10 atoms, 108 k-points, 18 steps) on 16 vCPUs (AMD EPYC), summing to 7.1 min.", "r²SCAN+U single point with band energies, 3 runs (10 atoms, 448 k-points, spin-polarised): from 23 s (bands at 15 k-points) to 36 s (bands at 263 k-points) on 16 vCPUs (AMD EPYC), summing to 86 s.", "Together these used 7.0 vCPU-hours."]}}